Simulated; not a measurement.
{"formula": "Sr8Bi4OF2", "space_group": "I4/mmm", "property": "band gap under pressure", "method": {"name": "r²SCAN+rVV10, from cells of slightly less and more volume with the shape and atoms relaxed, at 0 K", "program": "dft", "known_error": "In our tests of r²SCAN on nine mostly stiff crystals without moments, the gap's dE/d ln V was on average 1.0 eV from the measured one and its dE/dP 7 meV per GPa, though a soft crystal's error per GPa can be many times that."}, "notes": ["The slopes leave out spin–orbit coupling, which can change them.", "The remaining notes are on the crystal's structure and ground state.", "Without spin–orbit coupling, the gap in r²SCAN+rVV10 of a compound of Pb, Bi or Po can be far wider than the real one, as it is in PbTe and Bi₂Te₃.", "With spin–orbit coupling a gap in r²SCAN+rVV10 is usually too narrow, so it needn't be nearer the real one than the gap without."], "values": {"gap_slope_with_pressure_meV_per_GPa": -33.6, "gap_slope_with_log_volume_eV": 1.46, "least_direct_gap_slope_with_log_volume_eV": 1.46, "hydrostatic_bulk_modulus_GPa": 43.3}, "structure": {"cell": {"a": 4.954, "c": 36.17}, "sites": [["Sr", "4c", 0, 0.5, 0], ["Sr", "4d", 0, 0.5, 0.25], ["Sr", "4e", 0, 0, 0.0823], ["Sr", "4e", 0, 0, 0.34], ["Bi", "4e", 0, 0, 0.1778], ["Bi", "4e", 0, 0, 0.4328], ["O", "2a", 0, 0, 0], ["F", "4e", 0, 0, 0.2711]], "relaxed_in": "r²SCAN+rVV10", "starting_structure": "a calculated one, made by putting other elements into a structure from the Materials Project or the Crystallography Open Database and relaxing it with the learned potential PET-OMat"}, "ground_state": {"method": "r²SCAN+rVV10", "program": "dft", "energy_above_hull_meV_per_atom": 18, "band_gap_eV": 1.24, "band_gap_with_spin_orbit_eV": 0.73, "magnetic_order": "none"}, "notes_on_the_results": {"notes": ["With 2% less and more volume (steps of 0.02 in ln V), and the shape and atoms relaxed, the pressure changes by +0.90 and −0.83 GPa, which is a bulk modulus of 43.3 GPa. Each 1% of volume changes a by 0.34% and c by 0.33%.", "The r²SCAN+rVV10 gap changes by −30 meV when squeezed and by +28 meV when stretched, so dE/d ln V is 1.46 eV and dE/dP is −33.6 meV per GPa.", "The gap stays direct, so the least direct gap has nearly the same slope."]}, "run_times": {"this_property": ["r²SCAN+rVV10 relaxation in a fixed cell, 5 runs (15 atoms, 81 k-points): from 10 s (2 steps) to 14 s (3 steps) on 16 vCPUs (AMD EPYC), summing to 63 s.", "r²SCAN+rVV10 single point with band energies, 3 runs (15 atoms, 25 k-points, bands at 24 k-points): 10 to 11 s each on 16 vCPUs (AMD EPYC), summing to 31 s.", "Together these used 25 vCPU-minutes."]}}